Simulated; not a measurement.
{"formula": "Ba8Ni2Ag", "space_group": "C2/m", "property": "Bader charges", "method": {"name": "r²SCAN, with Bader's analysis of the density", "program": "our DFT code", "known_error": "In our tests on over 100 crystals, our DFT code's and VASP's mean charges of an element differed by 0.01 e in the median, and by about 0.3 e at most, in perchlorates, where our DFT code's match a calculation with all the electrons."}, "notes": ["Sites are numbered by element in the order of the structure's list, and are given only where an element's atoms differ by 0.05 e or more.", "A Bader charge is not an oxidation state: in a salt it's usually smaller, and in an alloy it also counts how the atoms share the space.", "Our own script averages the atoms' charges, and gives any maximum of the density on a bond between two like atoms of a non-metal or metalloid to those atoms.", "Electrons between the atoms, as in an electride, count as an atom's unless the density has a maximum there."], "caution": "The crystal's structure or ground state is in some doubt; see the notes after the results.", "structure": {"cell": {"a": 14.432, "b": 11.236, "c": 6.678, "beta": 91.96}, "sites": [["Ba", "4i", 0.1827, 0, 0.7314], ["Ba", "4i", 0.3963, 0, 0.2545], ["Ba", "8j", 0.1127, 0.2317, 0.2376], ["Ni", "4i", 0.3895, 0, 0.7559], ["Ag", "2a", 0, 0, 0]], "relaxed_in": "r²SCAN", "starting_structure": "a calculated one from the Alexandria database"}, "values": {"mean_charges_e": {"Ba": 0.62, "Ni": -1.62, "Ag": -1.68}, "charges_of_unlike_sites_e": {"Ba1": 0.47, "Ba2": 0.82, "Ba3": 0.59}, "mean_basin_volumes_Å3": {"Ba": 50.3, "Ni": 40.7, "Ag": 57.0}}, "ground_state": {"method": "r²SCAN", "program": "our DFT code", "energy_above_hull_meV_per_atom": 93, "magnetic_order": "ferromagnetic", "kind_of_order_is_decided_in_this_method": false}, "notes_on_the_results": {"notes": ["The remaining notes are on the crystal's structure and ground state.", "The magnetic order is undecided, since no order with opposed spins was tried. DFT often gives a metal weak moments that the real one lacks, so this one's may not be real."]}, "run_times": {"this_property": ["Our DFT code, r²SCAN single point with Bader charges, 2 runs (11 atoms, 189 k-points, spin-polarised): 4.3 to 12 min each on 16 vCPUs (AMD EPYC)."]}}